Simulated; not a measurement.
{"formula": "SbPS4", "space_group": "P-1", "property": "electric field gradients and quadrupole couplings", "method": {"name": "r²SCAN+rVV10", "program": "dft", "known_error": "In our tests on 74 crystals, 83 quadrupole couplings of various elements lay typically 10% from the measured ones, and within 25% four times in five, though small ones can be far off."}, "notes": ["The gradients are for atoms at rest. Vzz is the tensor's principal value of largest size. A coupling is the size of eQVzz/h, for the isotope's tabulated quadrupole moment Q (Stone, IAEA, INDC(NDS)-0833, 2021). A site's number counts its element's sites in the structure's order.", "Spin–orbit coupling is left out, which can move the gradients at and beside Sb. In our tests it moved some heavy elements' by next to nothing, and Bi's in Bi₂Se₃ by over half.", "The remaining notes are on the crystal's structure and ground state.", "The gap in r²SCAN+rVV10 is typically 20 to 30% too narrow, by our tests."], "caution": "Some of these results are doubtful; see the notes after them.", "values": {"sites": {"Sb1": {"Vzz_1e21_V_per_m2": -16.8, "asymmetry": 0.1, "Vzz_axis": "at 40° to its shortest bond (to S)", "isotope": "121Sb", "quadrupole_coupling_size_MHz": 221, "highest_NQR_line_MHz": 66.0}, "Sb2": {"Vzz_1e21_V_per_m2": -17.2, "asymmetry": 0.13, "Vzz_axis": "at 40° to its shortest bond (to S)", "isotope": "121Sb", "quadrupole_coupling_size_MHz": 226, "highest_NQR_line_MHz": 67.7}, "Sb3": {"Vzz_1e21_V_per_m2": -17.5, "asymmetry": 0.09, "Vzz_axis": "at 41° to its shortest bond (to S)", "isotope": "121Sb", "quadrupole_coupling_size_MHz": 230, "highest_NQR_line_MHz": 68.7}, "Sb4": {"Vzz_1e21_V_per_m2": -17.3, "asymmetry": 0.06, "Vzz_axis": "at 41° to its shortest bond (to S)", "isotope": "121Sb", "quadrupole_coupling_size_MHz": 227, "highest_NQR_line_MHz": 67.9}, "Sb5": {"Vzz_1e21_V_per_m2": -17.4, "asymmetry": 0.06, "Vzz_axis": "at 41° to its shortest bond (to S)", "isotope": "121Sb", "quadrupole_coupling_size_MHz": 228, "highest_NQR_line_MHz": 68.4}, "Sb6": {"Vzz_1e21_V_per_m2": -17.2, "asymmetry": 0.06, "Vzz_axis": "at 41° to its shortest bond (to S)", "isotope": "121Sb", "quadrupole_coupling_size_MHz": 226, "highest_NQR_line_MHz": 67.7}, "P1": {"Vzz_1e21_V_per_m2": -0.89, "asymmetry": 0.72}, "P2": {"Vzz_1e21_V_per_m2": -0.88, "asymmetry": 0.79}, "P3": {"Vzz_1e21_V_per_m2": -0.86, "asymmetry": 0.88}, "P4": {"Vzz_1e21_V_per_m2": -0.88, "asymmetry": 0.92}, "P5": {"Vzz_1e21_V_per_m2": -0.81, "asymmetry": 0.95}, "P6": {"Vzz_1e21_V_per_m2": -0.81, "asymmetry": 0.99}, "S1": {"Vzz_1e21_V_per_m2": 15.4, "asymmetry": 0.23, "isotope": "33S", "quadrupole_coupling_size_MHz": 25.9, "highest_NQR_line_MHz": 13.1}, "S2": {"Vzz_1e21_V_per_m2": 15.6, "asymmetry": 0.21, "isotope": "33S", "quadrupole_coupling_size_MHz": 26.2, "highest_NQR_line_MHz": 13.2}, "S3": {"Vzz_1e21_V_per_m2": 15.5, "asymmetry": 0.21, "isotope": "33S", "quadrupole_coupling_size_MHz": 26.1, "highest_NQR_line_MHz": 13.1}, "S4": {"Vzz_1e21_V_per_m2": -17.2, "asymmetry": 0.84, "isotope": "33S", "quadrupole_coupling_size_MHz": 28.9, "highest_NQR_line_MHz": 16.1}, "S5": {"Vzz_1e21_V_per_m2": -17.3, "asymmetry": 0.83, "isotope": "33S", "quadrupole_coupling_size_MHz": 29.0, "highest_NQR_line_MHz": 16.1}, "S6": {"Vzz_1e21_V_per_m2": 15.7, "asymmetry": 0.99, "isotope": "33S", "quadrupole_coupling_size_MHz": 26.3, "highest_NQR_line_MHz": 15.2}, "S7": {"Vzz_1e21_V_per_m2": -15.8, "asymmetry": 0.99, "isotope": "33S", "quadrupole_coupling_size_MHz": 26.4, "highest_NQR_line_MHz": 15.2}, "S8": {"Vzz_1e21_V_per_m2": -17.2, "asymmetry": 0.84, "isotope": "33S", "quadrupole_coupling_size_MHz": 28.9, "highest_NQR_line_MHz": 16.1}, "S9": {"Vzz_1e21_V_per_m2": -15.9, "asymmetry": 0.98, "isotope": "33S", "quadrupole_coupling_size_MHz": 26.6, "highest_NQR_line_MHz": 15.3}, "S10": {"Vzz_1e21_V_per_m2": -17.2, "asymmetry": 0.78, "isotope": "33S", "quadrupole_coupling_size_MHz": 28.8, "highest_NQR_line_MHz": 15.8}, "S11": {"Vzz_1e21_V_per_m2": -17.1, "asymmetry": 0.78, "isotope": "33S", "quadrupole_coupling_size_MHz": 28.7, "highest_NQR_line_MHz": 15.8}, "S12": {"Vzz_1e21_V_per_m2": -17.2, "asymmetry": 0.79, "isotope": "33S", "quadrupole_coupling_size_MHz": 28.8, "highest_NQR_line_MHz": 15.8}, "S13": {"Vzz_1e21_V_per_m2": -17.1, "asymmetry": 0.79, "isotope": "33S", "quadrupole_coupling_size_MHz": 28.7, "highest_NQR_line_MHz": 15.8}, "S14": {"Vzz_1e21_V_per_m2": -17.1, "asymmetry": 0.79, "isotope": "33S", "quadrupole_coupling_size_MHz": 28.8, "highest_NQR_line_MHz": 15.8}, "S15": {"Vzz_1e21_V_per_m2": -17.1, "asymmetry": 0.8, "isotope": "33S", "quadrupole_coupling_size_MHz": 28.8, "highest_NQR_line_MHz": 15.8}, "S16": {"Vzz_1e21_V_per_m2": -15.8, "asymmetry": 1.0, "isotope": "33S", "quadrupole_coupling_size_MHz": 26.5, "highest_NQR_line_MHz": 15.3}, "S17": {"Vzz_1e21_V_per_m2": 15.8, "asymmetry": 1.0, "isotope": "33S", "quadrupole_coupling_size_MHz": 26.4, "highest_NQR_line_MHz": 15.3}, "S18": {"Vzz_1e21_V_per_m2": -17.3, "asymmetry": 0.83, "isotope": "33S", "quadrupole_coupling_size_MHz": 29.0, "highest_NQR_line_MHz": 16.1}, "S19": {"Vzz_1e21_V_per_m2": -15.7, "asymmetry": 1.0, "isotope": "33S", "quadrupole_coupling_size_MHz": 26.4, "highest_NQR_line_MHz": 15.2}, "S20": {"Vzz_1e21_V_per_m2": -17.2, "asymmetry": 0.82, "isotope": "33S", "quadrupole_coupling_size_MHz": 28.9, "highest_NQR_line_MHz": 16.0}, "S21": {"Vzz_1e21_V_per_m2": -17.3, "asymmetry": 0.82, "isotope": "33S", "quadrupole_coupling_size_MHz": 29.0, "highest_NQR_line_MHz": 16.1}, "S22": {"Vzz_1e21_V_per_m2": 15.5, "asymmetry": 0.23, "isotope": "33S", "quadrupole_coupling_size_MHz": 26.0, "highest_NQR_line_MHz": 13.1}, "S23": {"Vzz_1e21_V_per_m2": 15.5, "asymmetry": 0.22, "isotope": "33S", "quadrupole_coupling_size_MHz": 26.0, "highest_NQR_line_MHz": 13.1}, "S24": {"Vzz_1e21_V_per_m2": 15.5, "asymmetry": 0.23, "isotope": "33S", "quadrupole_coupling_size_MHz": 26.0, "highest_NQR_line_MHz": 13.1}}}, "structure": {"cell": {"a": 6.322, "b": 13.014, "c": 22.477, "alpha": 89.91, "beta": 90.07, "gamma": 93.39}, "sites": [["Sb", "2i", 0.085, 0.4965, 0.3203], ["Sb", "2i", 0.1194, 0.773, 0.0878], ["Sb", "2i", 0.1436, 0.9837, 0.342], ["Sb", "2i", 0.3522, 0.9945, 0.8212], ["Sb", "2i", 0.385, 0.2706, 0.5869], ["Sb", "2i", 0.4142, 0.4834, 0.8418], ["P", "2i", 0.066, 0.4323, 0.1751], ["P", "2i", 0.114, 0.7965, 0.4467], ["P", "2i", 0.1411, 0.023, 0.1287], ["P", "2i", 0.3572, 0.9337, 0.6752], ["P", "2i", 0.3999, 0.2946, 0.9451], ["P", "2i", 0.4267, 0.5197, 0.6295], ["S", "2i", 0.0066, 0.5787, 0.1997], ["S", "2i", 0.0317, 0.76, 0.3612], ["S", "2i", 0.0502, 0.9126, 0.1895], ["S", "2i", 0.1194, 0.9032, 0.8997], ["S", "2i", 0.1548, 0.1983, 0.5022], ["S", "2i", 0.1578, 0.9253, 0.6037], ["S", "2i", 0.189, 0.1911, 0.9845], ["S", "2i", 0.2133, 0.6468, 0.8476], ["S", "2i", 0.2424, 0.6308, 0.6615], ["S", "2i", 0.1953, 0.8671, 0.7469], ["S", "2i", 0.2645, 0.4458, 0.5601], ["S", "2i", 0.2671, 0.4364, 0.943], ["S", "2i", 0.211, 0.3665, 0.2474], ["S", "2i", 0.282, 0.938, 0.4431], ["S", "2i", 0.2838, 0.9471, 0.0599], ["S", "2i", 0.2626, 0.424, 0.1036], ["S", "2i", 0.301, 0.6949, 0.4873], ["S", "2i", 0.2962, 0.4068, 0.3998], ["S", "2i", 0.3539, 0.1345, 0.1595], ["S", "2i", 0.3331, 0.7017, 0.0025], ["S", "2i", 0.3852, 0.1469, 0.348], ["S", "2i", 0.4526, 0.0795, 0.7004], ["S", "2i", 0.4726, 0.2599, 0.8594], ["S", "2i", 0.4906, 0.409, 0.6901]], "relaxed_in": "r²SCAN+rVV10", "starting_structure": "a measured one from the Crystallography Open Database"}, "ground_state": {"method": "r²SCAN+rVV10", "program": "dft", "energy_above_hull_meV_per_atom": 0, "magnetic_order": "none"}, "notes_on_the_results": {"notes": ["By Löwdin's projections, Sb3's p orbital along the axis of Vzz holds 0.87 electrons, and the two across it 0.72 each on average; Sb4's p orbital along the axis of Vzz holds 0.87 electrons, and the two across it 0.72 each on average; Sb5's p orbital along the axis of Vzz holds 0.87 electrons, and the two across it 0.72 each on average. These counts move charge from anions to cations, so they compare only between sites with like neighbours, and to about 0.03 electron. In our tests an imbalance of under 0.2 electron followed the gradient poorly.", "Where the asymmetry is near 1, Vzz's sign and axis say little."]}, "run_times": {"this_property": ["r²SCAN+rVV10 single point with electric field gradients (72 atoms, 24 k-points): 83 s on 16 vCPUs (AMD EPYC).", "r²SCAN+rVV10 single point (72 atoms, 24 k-points): 91 s on 16 vCPUs (AMD EPYC).", "Together these used 46 vCPU-minutes."]}}